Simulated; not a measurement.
{"formula": "CuC4NH3I", "space_group": "P-1", "property": "orbital make-up of the electronic states", "method": {"name": "r²SCAN+rVV10, with Löwdin's projections of the states", "program": "our DFT code", "known_error": "In our tests on 61 crystals, our DFT code and VASP agreed within 0.05 eV on a centre and 1 point on a share nine times in ten, but another choice of orbitals often changes a share by 10 to 60% of itself, and typically moves a centre by 0.1 eV, or by 0.3 for an early metal's d and 0.7 for a metal's p."}, "notes": ["Our DFT code projects the states on free atoms' orbitals, made orthogonal by Löwdin's method, and our own script averages over energy, so counts and shares are approximate.", "A shell's centre is the mean energy of the middle 80% of its filled states, over all its element's atoms, and its marks are the means around their 10% and 90% points. Its count includes its share of the bonds, so a formally empty shell has one too.", "What a shell has below the lowest energy that is counted, as in the 2s bands of N, O and F, is left out, so its count can be short.", "Energies are from the valence-band top, and states are counted down to −12 eV. A shell may have gaps between its marks, so its centre is a mean and needn't be a level. Weight in a distant band can pull a mark far out, and the centre too.", "The shares of the highest filled and the lowest empty state are means over any states that are degenerate with them. Those within 0.3 eV can differ, since a flatter band nearby can outweigh that state.", "The rest of the states lies in shells that aren't named, such as most elements' outer s, or in no orbital, as between the atoms. Most metals' empty p shells aren't projected on, so their neighbours' counts and shares take in part of that weight.", "These states are calculated without spin–orbit coupling, which would split I 5p.", "The remaining notes are on the crystal's structure and ground state.", "r²SCAN binds monovalent Cu in halides too weakly against divalent Cu and the metal, by 0.3 to 0.5 eV for each Cu atom in our tests against measurement. So it makes the real CuCl, CuBr and CuI unstable, and halides with less Cu too stable.", "r²SCAN+rVV10 puts Cu's and Ag's filled d levels too high, so such a compound's gap is typically 0.6 to 1.1 eV too narrow, and can close."], "structure": {"cell": {"a": 4.227, "b": 7.499, "c": 8.935, "alpha": 112.34, "beta": 94.2, "gamma": 101.77}, "sites": [["Cu", "2i", 0.1807, 0.0901, 0.4297], ["C", "2i", 0.0154, 0.0068, 0.9236], ["C", "2i", 0.2729, 0.1554, 0.9186], ["C", "2i", 0.433, 0.2611, 0.2081], ["C", "2i", 0.479, 0.2835, 0.0617], ["N", "2i", 0.1981, 0.1202, 0.2172], ["H", "2i", 0.3056, 0.164, 0.802], ["H", "2i", 0.3183, 0.5999, 0.9358], ["H", "2i", 0.4005, 0.641, 0.6789], ["I", "2i", 0.2018, 0.7228, 0.3921]], "relaxed_in": "r²SCAN+rVV10", "starting_structure": "a calculated one from the Open Quantum Materials Database"}, "values": {"filled_shells": {"Cu 3d": {"electrons_per_atom": 9.8, "centre_eV": -1.29, "lower_mark_eV": -3.1, "upper_mark_eV": -0.4}, "C 2p": {"electrons_per_atom": 2.4, "centre_eV": -6.27, "lower_mark_eV": -9.7, "upper_mark_eV": -2.9}, "N 2p": {"electrons_per_atom": 3.3, "centre_eV": -5.87, "lower_mark_eV": -9.3, "upper_mark_eV": -2.7}, "H 1s": {"electrons_per_atom": 0.6, "centre_eV": -7.16, "lower_mark_eV": -9.9, "upper_mark_eV": -4.8}, "I 5p": {"electrons_per_atom": 5.5, "centre_eV": -2.88, "lower_mark_eV": -4.5, "upper_mark_eV": -0.5}}, "shares_within_0.3_eV_of_the_valence_band_top_percent": {"Cu 3d": 63, "I 5p": 29, "N 2p": 4, "C 2p": 1, "the rest": 3}, "shares_within_0.3_eV_of_the_conduction_band_bottom_percent": {"C 2p": 67, "N 2p": 24, "Cu 3d": 3, "I 5p": 1, "the rest": 4}, "shares_of_the_highest_filled_state_percent": {"Cu 3d": 52, "I 5p": 41, "N 2p": 3, "C 2p": 1, "the rest": 3}, "shares_of_the_lowest_empty_state_percent": {"C 2p": 71, "N 2p": 21, "Cu 3d": 2, "I 5p": 1, "the rest": 5}}, "ground_state": {"method": "r²SCAN+rVV10", "program": "our DFT code", "energy_above_hull_meV_per_atom": 197, "magnetic_order": "none"}, "run_times": {"this_property": ["Our DFT code, r²SCAN+rVV10 single point with density of states (20 atoms, 140 k-points, 882-point k-mesh for the density of states): 61 s on 16 vCPUs (AMD EPYC)."]}}